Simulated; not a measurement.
{"formula": "Sr2CaSnTe4", "space_group": "P2/m", "property": "spin–orbit splittings at the band edges", "method": {"name": "r²SCAN with spin–orbit coupling", "program": "dft", "known_error": "In our tests on 11 semiconductors with no atom heavier than tellurium, r²SCAN's split-off energies were typically 5% under the measured ones (in Carrier and Wei, arXiv:cond-mat/0403409), while its gaps are usually too narrow, and its spin splittings have had only one test against measurement (Sakano et al., arXiv:1205.3005)."}, "notes": ["The bands, and so the gap, were made self-consistent with spin–orbit coupling, with no atom moved.", "The crystal has an inversion, which with time reversal keeps every level twofold, so no band's spins are split.", "Coordinates of k are in the reciprocal axes of the conventional cell.", "The remaining notes are on the crystal's structure and ground state.", "The gap in r²SCAN+rVV10 is typically 20 to 30% too narrow, by our tests."], "structure": {"cell": {"a": 7.985, "b": 4.603, "c": 8.001, "beta": 109.37}, "sites": [["Sr", "1a", 0, 0, 0], ["Sr", "1f", 0, 0.5, 0.5], ["Ca", "1e", 0.5, 0.5, 0], ["Sn", "1g", 0.5, 0, 0.5], ["Te", "2m", 0.2627, 0, 0.7546], ["Te", "2n", 0.2622, 0.5, 0.2529]], "relaxed_in": "r²SCAN+rVV10", "starting_structure": "a calculated one from the Alexandria database"}, "values": {"r²SCAN_gap_without_the_coupling_eV": 1.97, "r²SCAN_gap_with_the_coupling_eV": 1.9, "valence_top_at": "zone-boundary point k = (0, 0, 0.5)", "conduction_bottom_at": "Γ", "valence_spin_splitting_meV": 0, "valence_spin_splitting_coefficient_α_eV_Å": 0, "conduction_spin_splitting_meV": 0, "conduction_spin_splitting_coefficient_α_eV_Å": 0}, "ground_state": {"method": "r²SCAN+rVV10", "program": "dft", "energy_above_hull_meV_per_atom": 35, "magnetic_order": "none"}, "notes_on_the_results": {"notes": ["Without the coupling, neither edge is a threefold level that lies clear of the other bands, so no split-off energy is given."]}, "run_times": {"this_property": ["r²SCAN single point, 2 runs (8 atoms): 5 s (32 k-points) and 10 s (128 k-points) on 4 vCPUs (AMD EPYC).", "r²SCAN single point with band energies, 2 runs (8 atoms, 32 k-points): 7 s (bands at 33 k-points) and 13 s (bands at 96 k-points) on 4 vCPUs (AMD EPYC).", "r²SCAN+SOC single point with band energies (8 atoms, 32 k-points, with a search for the band edges over many further k-points): 11 s on 16 vCPUs (AMD EPYC).", "Together these used 5.3 vCPU-minutes."]}}